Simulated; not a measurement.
{"formula": "C14H28Eu2N4O24", "space_group": "P-1", "property": "magnetic ordering temperature, exchange couplings and magnons", "method": {"name": "r²SCAN+U (U = 5.4 eV on Eu) linear response, with a classical Monte Carlo", "program": "The DFT code and UppASD 6.0.2", "known_error": "Our tests had too few crystals with such spins to give its error."}, "notes": ["These values belong to the calculated collinear order, which may well not be the real one, and another order would have others.", "The spins are turned slightly, with all the electrons free to relax, and the energy is mapped on E = −Σ J e·e over pairs of unit vectors, so a positive J favours parallel spins.", "The response is on a k-mesh of 30 points, with 732 empty bands and a smearing of 0.05 eV.", "The Curie–Weiss temperature is much rougher than an ordering temperature, and can have the wrong sign where couplings compete.", "With the same couplings, quantum spins S would have mean-field and Curie–Weiss temperatures (S + 1)/S times as large as these classical ones.", "The model leaves out the spins' dipolar energy, which matters where they order at a few kelvin.", "With a U the couplings and magnons may still be too strong. Classical spins order too low, which can hide that in the temperature.", "The remaining notes are on the crystal's structure and ground state.", "r²SCAN puts Eu's filled 4f levels too high, which narrows the gap of a compound of divalent Eu or closes it, and its volume can be 5% too small. It also binds trivalent Eu too weakly, by about 0.6 eV for each Eu atom beyond its usual error, in our test against measurement.", "Beside the open 4f shell of trivalent Ce, Eu or Yb, the gap in r²SCAN+rVV10 usually opens at the 4f levels, and was 4 to 8 times too narrow in our tests on five oxides.", "r²SCAN+rVV10 can choose the wrong magnetic order, or give one to a crystal that really has none."], "caution": "Some of these results are doubtful; see the notes after them.", "structure": {"cell": {"a": 5.982, "b": 9.302, "c": 13.443, "alpha": 67.9, "beta": 80.92, "gamma": 76.39}, "sites": [["N", "2i", 0.0557, 0.1465, 0.4423], ["N", "2i", 0.4029, 0.4641, 0.105], ["H", "2i", 0.0234, 0.9954, 0.1262], ["H", "2i", 0.1006, 0.2283, 0.1474], ["H", "2i", 0.011, 0.1766, 0.812], ["H", "2i", 0.3057, 0.1271, 0.2167], ["H", "2i", 0.3112, 0.7153, 0.8533], ["H", "2i", 0.3385, 0.0715, 0.5324], ["H", "2i", 0.405, 0.8429, 0.3399], ["H", "2i", 0.3856, 0.6491, 0.325], ["H", "2i", 0.5155, 1.0614, 0.8403], ["H", "2i", 0.3766, 0.1746, 0.9587], ["H", "2i", 0.4624, 0.7423, 0.1383], ["H", "2i", 0.6752, 0.9687, 0.2121], ["H", "2i", 0.4323, 0.4696, 0.7204], ["H", "2i", 0.494, 0.7082, 0.4436], ["Eu", "2i", 0.1645, 0.4052, 0.296], ["C", "2i", 0.0655, 0.6711, 0.0521], ["C", "2i", 0.1048, 0.4431, 0.5293], ["C", "2i", 0.1323, 0.8919, 0.5746], ["C", "2i", 0.1876, 0.0398, 0.5174], ["C", "2i", 0.2964, 0.5815, 0.0237], ["C", "2i", 0.2873, 0.7631, 0.6526], ["C", "2i", 0.395, 0.6178, 0.9185], ["O", "2i", -0.001, 0.3673, 0.8487], ["O", "2i", 0.0302, 0.0743, 0.8047], ["O", "2i", 0.0478, 0.2254, 0.0219], ["O", "2i", 0.1117, 0.424, 0.6258], ["O", "2i", 0.1664, 0.2114, 0.2138], ["O", "2i", 0.2167, 0.6347, 0.701], ["O", "2i", 0.2548, 0.378, 0.4745], ["O", "2i", 0.3586, 0.7539, 0.4018], ["O", "2i", 0.4113, 0.595, 0.271], ["O", "2i", 0.5067, 0.976, 0.2165], ["O", "2i", 0.4782, 0.7871, 0.663], ["O", "2i", 0.4669, 0.8382, 0.0748]], "relaxed_in": "r²SCAN+rVV10", "starting_structure": "a measured one from the Crystallography Open Database"}, "values": {"neel_temperature_K": null}, "ground_state": {"method": "r²SCAN+rVV10", "program": "dft", "energy_above_hull_meV_per_atom": 112, "magnetic_order": "antiferromagnetic", "kind_of_order_is_decided_in_this_method": false}, "notes_on_the_results": {"notes": ["None of the figures below is given as a value, since its Eu has the moment of the trivalent ion, whose real orbital moment cancels its spin, so that the real crystal may lack the model's spins on Eu.", "In this calculation it is an insulator. Its spins are Eu 6.00 μB, with what they induce around them.", "The chief couplings in meV, each with the first atom's number of such neighbours and how their spins lie: Eu–Eu +0.01 (2 at 5.98 Å, parallel), −0.09 (1 at 6.27 Å, opposed).", "All of one atom's couplings add up to: Eu +0.12 meV. In such a sum each counts as positive where it favours this order. The model fades them out between 7 and 14 Å, and each sum is of the faded ones, though the chief couplings are given whole. In the model, parallel spins lie 0.10 meV per spin above this order, with the structure held.", "In the model this order is stable against every small turn, so no spiral, canting or other order lies lower.", "In a classical Monte Carlo (UppASD) it orders at 0.16 K, against 0.47 K in mean field. The Curie–Weiss temperature is −0.33 K for these classical spins.", "Magnons, by UppASD's linear spin-wave theory without anisotropy: their band is 0.04 meV wide, and long waves travel at 0.02 km/s in the fastest direction and 0.01 in the slowest.", "In our tests this response put near neighbours' couplings up to about 4 meV too far in favour of the order that it started from. With couplings as weak as these, that can decide whether the order is stable, and raise its temperature and its magnons' energies and speeds.", "The remaining notes are on the crystal's structure and ground state.", "The crystal's relaxation moved far from the starting structure.", "Its volume ends 8% smaller and its cell's b ends 7% shorter than in the measured structure from which it began.", "Its Eu has a moment of about 6 μB, which marks it as trivalent, or nearly so. The real trivalent ion has no moment in its ground state, since its orbital moment, which is left out here, cancels its spin. r²SCAN+rVV10 also puts its one empty majority-spin 4f level at or just above the Fermi level, which closes any real gap or makes it far too narrow.", "The magnetic order is undecided, since the lowest states are too close to rank with confidence.", "The gap depends on the order: in r²SCAN+rVV10 and on the same k-points, another state, with a net moment of 6.0 μB per formula unit, has a gap that is 0.06 eV narrower."]}, "run_times": {"this_property": ["r²SCAN+U single point (72 atoms, 24 k-points, spin-polarised, light settings): 52 s on 16 vCPUs (AMD EPYC).", "r²SCAN+U single point with exchange couplings (72 atoms, 30 k-points, spin-polarised): 25 min on 32 vCPUs (Intel Xeon).", "UppASD, classical Heisenberg Monte Carlo temperature scan with the model's ground state and spin waves (2 spins and 36 couplings per cell, supercells of some thousands of spins): 27 s on 16 vCPUs (AMD EPYC).", "Together these used 14 vCPU-hours."]}}